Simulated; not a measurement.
{"formula": "Zr9Mo4Co", "space_group": "P6_3/mmc", "property": "optical response and colour of a metal", "method": {"name": "r²SCAN", "program": "dft", "known_error": "In our tests on 21 metals, its reflectance near 633 nm missed the measured one by 4 percentage points in the median, but by 19 to 28 in copper, TiN and AuAl₂, and in an earlier test by 38 in VN."}, "notes": ["The spectrum is that of independent particles, without local fields or spin–orbit coupling. The free electrons' damping isn't calculated, but taken as 0.1 eV. The transitions between bands are smeared by 0.1 eV, and their lifetimes, which would smooth peaks and dips, are left out.", "A reflectance is a flat surface's at normal incidence, and the colour is that of its mirror reflection in daylight. They and ε are means over polarisations. The film is free-standing and has that mean ε, and the sunlight is AM1.5G. The sphere is far smaller than the wavelength, and a value for a range is a mean over photon energy.", "The lowest plasmon is taken as the first energy at which ε₁ rises through zero with an ε₂ under 2, or under 5 if that zero is sharp. The strongest peak of energy loss can lie far higher. Over 8 eV ε₁ often grazes zero, so the plasmon can be many eV wide, and another zero could have counted. Its energy hasn't been tested against measurement.", "The remaining notes are on the crystal's structure and ground state.", "r²SCAN puts the magnetic metals Cr, Fe and Co too low in energy beside many of their compounds, so one that has been made can seem unstable, most of all where that element is among its competing phases."], "structure": {"cell": {"a": 8.804, "c": 8.382}, "sites": [["Zr", "6h", 0.5425, 0.085, 0.25], ["Zr", "12k", 0.2012, 0.4024, 0.0589], ["Mo", "2a", 0, 0, 0], ["Mo", "6h", 0.8902, 0.7804, 0.25], ["Co", "2c", "1/3", "2/3", 0.25]], "relaxed_in": "r²SCAN", "starting_structure": "a calculated one from the Materials Project"}, "values": {"unscreened_plasma_energy_of_free_electrons_eV": 2.01, "least_unscreened_plasma_energy_over_polarisations_eV": 1.93, "polarisation_of_plasmon_and_onset": "none, as they are those of the mean ε", "lowest_plasmon_eV": 18.98, "interband_onset_eV": null, "reflectance_percent": {"450 nm": 57, "550 nm": 59, "633 nm": 62, "650 nm": 62}, "permittivity_at_633_nm": {"ε1": -3.8, "ε2": 28}, "interband_ε2": {"0.5 eV": 109, "0.75 eV": 79, "1 eV": 58, "1.25 eV": 45, "1.5 eV": 37, "2 eV": 28, "3 eV": 20, "5 eV": 10}, "plasmonic_quality_−ε1/ε2_at_633_nm": 0.13, "colour_CIELAB": {"L*": 82, "a*": 0, "b*": 2, "C*": 2}, "sunlight_absorbed_by_an_opaque_piece_percent": 36, "daylight_through_a_10_nm_film_percent": 17, "width_of_hyperbolic_range_eV": 0.0, "absorption_of_a_small_sphere_in_water_um2_per_um3": {"400 to 700 nm": 12, "700 to 1350 nm": 3.6}, "mean_interband_ε2_from_800_to_2500_nm": 61}, "ground_state": {"method": "r²SCAN", "program": "dft", "energy_above_hull_meV_per_atom": 6, "magnetic_order": "none"}, "notes_on_the_results": {"notes": ["The free electrons' plasma energy is 2.01 eV (1.9 across c and 2.1 along c). With the transitions between bands, the lowest plasmon lies at 18.98 eV, where the mean ε₁ rises through zero and ε₂, with the free electrons' part, is 0.49.", "The mean ε₂ of the transitions between bands is already over 1 at 0.3 eV, the lowest energy that is looked at, so no onset is given. A clear window, in which it stays under 1 just above the plasmon, is looked for only where the plasmon lies under 5 eV.", "At 633 nm, by axis, ε is −6.2 + 28i across c and 1.0 + 29i along c. Depending on the polarisation, it reflects 63% across c and 59% along c, a contrast of 4 points.", "The absorption of a small sphere of it in water has no strong, clear peak between 0.5 and 5 eV, but rises to 53 μm² per μm³ by 5 eV. The sphere's plasmon needs ε₁ near −3.5 and a small ε₂.", "From 1.67 eV to 2.51 eV, ε₁ is negative for one polarisation and positive for another, and that is the widest of several such stretches. But to count as hyperbolic it has to be larger in size than ε₂ in both, and no such range is 0.05 eV wide. Within that stretch it comes nearest at 2.36 eV, where ε is −5.3 + 23i across c and 2.9 + 27i along c."]}, "run_times": {"this_property": ["r²SCAN single point with independent-particle optics (28 atoms, 150 k-points, 301 empty bands): 3.9 min on one H100 GPU."]}}